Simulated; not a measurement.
{"formula": "VWMn4", "space_group": "F-43m", "property": "Bader charges", "method": {"name": "r²SCAN, with Bader's analysis of the density", "program": "our DFT code", "known_error": "In our tests on over 100 crystals, our DFT code's and VASP's mean charges of an element differed by 0.01 e in the median, and by about 0.3 e at most, in perchlorates, where our DFT code's match a calculation with all the electrons."}, "notes": ["A Bader charge is not an oxidation state: in a salt it's usually smaller, and in an alloy it also counts how the atoms share the space.", "Our own script averages the atoms' charges, and gives any maximum of the density on a bond between two like atoms of a non-metal or metalloid to those atoms.", "Electrons between the atoms, as in an electride, count as an atom's unless the density has a maximum there.", "The values leave out spin–orbit coupling.", "The remaining notes are on the crystal's structure and ground state.", "r²SCAN can give a metal moments that are too large, or that the real one lacks, and can choose the wrong order."], "caution": "The crystal's structure or ground state is in some doubt; see the notes after the results.", "structure": {"cell": {"a": 6.73}, "sites": [["V", "4a", 0, 0, 0], ["W", "4c", 0.25, 0.25, 0.25], ["Mn", "16e", 0.6255, 0.6255, 0.6255]], "relaxed_in": "r²SCAN", "starting_structure": "a calculated one from the Alexandria database"}, "values": {"mean_charges_e": {"V": 0.98, "W": -0.16, "Mn": -0.21}, "mean_basin_volumes_Å3": {"V": 10.6, "W": 17.9, "Mn": 11.9}}, "ground_state": {"method": "r²SCAN", "program": "our DFT code", "energy_above_hull_meV_per_atom": 222, "magnetic_order": "ferrimagnetic", "kind_of_order_is_decided_in_this_method": false}, "notes_on_the_results": {"notes": ["The remaining notes are on the crystal's structure and ground state.", "The magnetic order is undecided, since the lowest states are too close to rank with confidence.", "In its magnetic order, a distortion strains the crystal by up to 2.0% and shifts atoms by up to 0.04 Å, which is averaged out in the structure that is given."]}, "run_times": {"this_property": ["Our DFT code, r²SCAN single point with Bader charges (6 atoms, 1,152 k-points, spin-polarised): 2.3 min on 4 vCPUs (AMD EPYC)."]}}